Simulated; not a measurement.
{"formula": "NaCeBr4", "space_group": "C2/m", "property": "a calculation that gave no result", "of": {"calculation": "the peeling of one layer"}, "method": {"name": "the peeling of one layer, for the crystal as relaxed in r²SCAN+rVV10", "program": "The DFT code for the ground state"}, "notes": ["The remaining notes are on the crystal's structure and ground state.", "r²SCAN leaves the 4f electron of trivalent Ce at the Fermi level, which can make an insulator a metal. A partly filled 4f shell has several states in r²SCAN, and a calculation can end in one that is up to 0.1 eV per atom above the lowest.", "r²SCAN+rVV10 can choose the wrong magnetic order, or give one to a crystal that really has none."], "caution": "Some of these results are doubtful; see the notes after them.", "structure": {"cell": {"a": 12.645, "b": 4.398, "c": 7.384, "beta": 101.06}, "sites": [["Na", "2a", 0, 0, 0], ["Ce", "2d", 0, 0.5, 0.5], ["Br", "4i", 0.1292, 0, 0.3854], ["Br", "4i", 0.378, 0, 0.1322]], "relaxed_in": "r²SCAN+rVV10", "starting_structure": "a calculated one from the Alexandria database"}, "ground_state": {"method": "r²SCAN+rVV10", "program": "dft", "energy_above_hull_meV_per_atom": 68, "magnetic_order": "ferromagnetic", "kind_of_order_is_decided_in_this_method": false}, "notes_on_the_results": {"notes": ["Those differ slightly, which adds to the error of any difference between the runs, and can by itself fail a check.", "One of the crystal's layers was to be taken out into vacuum, but the free layer's band gap or moments differ so much from the crystal's that its magnetic electrons may have settled in another state, so the two energies aren't compared.", "The remaining notes are on the crystal's structure and ground state.", "The magnetic order is undecided, since the lowest states are too close to rank with confidence.", "The magnetic order is in doubt, since the runs that ranked the orders may have filled the orbitals differently.", "Beside the open 4f shell of trivalent Ce, the gap in r²SCAN+rVV10 usually opens at the 4f levels, and one of this size was typically a third of HSE06's in our tests."]}, "run_times": {"this_calculation": ["r²SCAN+rVV10 single point (6 atoms, 90 k-points, spin-polarised): 44 s on 4 vCPUs (Intel Xeon).", "r²SCAN+rVV10 single point (6 atoms, 18 k-points, spin-polarised, cell with vacuum): 4.4 min on 4 vCPUs (Intel Xeon).", "r²SCAN+rVV10 single point (6 atoms, 18 k-points, spin-polarised, cell with vacuum): 82 s on 16 vCPUs (Intel Xeon).", "Together these used 42 vCPU-minutes."]}}